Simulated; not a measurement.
{"formula": "CaNi3RhC", "space_group": "P6/mmm", "property": "magnetic ground state among collinear orders", "method": {"name": "r²SCAN", "program": "dft", "known_error": "On metals with no moment on V to Ni or in an f shell in our tests, it told rightly whether a magnet has a net moment or is an antiferromagnet in 4 of 7, gave moments to 7 of 18 that have no magnetic order, and made weak magnets' moments several times too large. Its competing phases and elements may have used any of our builds. Put on one zero, their energies agreed within 0.13 meV per atom in nine of ten, but about one magnetic run in fifty ended in another state."}, "notes": ["The moments are spins alone, and a site's is that within a sphere whose radius is about 0.4 of its atom's shortest bond.", "Plain r²SCAN's moments in the antiferromagnetic metals that we tested were about right where the measured ones are large, but 1 to 2 μB too high where those are about 2 μB or less. Plain r²SCAN also gives moments, small or large, to many metals that have no magnetic order."], "caution": "Some of these results are doubtful; see the notes after them.", "values": {"magnetic_order": "antiferromagnetic", "kind_of_order_is_decided_in_this_method": false, "net_moment_μB_per_formula_unit": 0.0, "site_moments_μB": {"Ni": [0.12, -0.12], "Rh": [0.42, -0.42]}, "list_of_orders": [{"order": "the ground state's order (spins opposed in all of the Rh–Rh pairs at 6.87 Å)", "energy_meV_per_magnetic_atom": -3.0}, {"order": "parallel spins", "energy_meV_per_magnetic_atom": 0}, {"order": "no moments", "energy_meV_per_magnetic_atom": 6.9}]}, "structure": {"cell": {"a": 5.04, "c": 6.873}, "sites": [["Ca", "1a", 0, 0, 0], ["Ca", "1b", 0, 0, 0.5], ["Ni", "6i", 0.5, 0, 0.3144], ["Rh", "2c", "1/3", "2/3", 0], ["C", "2d", "1/3", "2/3", 0.5]], "relaxed_in": "r²SCAN", "starting_structure": "a calculated one, made by putting other elements into a structure from the Materials Project or the Crystallography Open Database and relaxing it with the learned potential PET-OMat"}, "ground_state": {"method": "r²SCAN", "program": "dft", "energy_above_hull_meV_per_atom": 55}, "notes_on_the_results": {"notes": ["By their coarse meshes of k-points, the list's energies can be several meV off.", "The magnetic order is undecided, since the lowest states are too close to rank with confidence. One of them has a net moment of 0.4 μB per formula unit, and the values are for another. Spins are parallel out to 5.82 Å, and opposed in all of the Rh–Rh pairs at 6.87 Å and in all at 7.46 Å. The spins form alternating (001) layers, 6.9 Å apart. DFT often gives a metal weak moments that the real one lacks, so this one's may not be real.", "This is the lowest state found from nine collinear starts. The list's distances and energies, per Rh, are from rougher runs with fewer k-points, on the structure relaxed from parallel spins. With the full k-points, and relaxed only where that promised a gain, this state lies 3.7 meV per Rh below parallel spins. Relaxing this order promised next to no gain, so its structure is the one to which the parallel start relaxed.", "The ground state leaves out spin–orbit coupling, which is strong on Rh, and can change or remove the moments, and with them the order and any gap."]}}